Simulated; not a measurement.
{"formula": "ZnCoP2O7", "space_group": "C2", "property": "relaxed structure and formation energy", "method": {"name": "r²SCAN+U (U = 2.3 eV on Co)", "program": "dft", "known_error": "On oxides and halides with a U in our tests, it missed measured formation enthalpies by 0.03 eV per atom and volumes by 1% on average. Its competing phases and elements may have used one too. Put on one zero, their energies agreed within 0.13 meV per atom in nine of ten, but about one magnetic run in fifty ended in another state."}, "notes": ["DFT took every step of the relaxation. No distortion of lower symmetry was looked for, except any that an order of spins or orbitals brings, so the crystal may be unstable against one.", "The hull is built from a list of measured and predicted phases of these elements, in the same method. Most of those were relaxed by a learned potential and then loosely by DFT, which in a few left the potential's cell as it was.", "The energies of the metals with a U, and of O₂, F₂ and Cl₂, each have a shift that is fitted to measured formation enthalpies.", "A label such as O1 counts that element's sites, in the structure's order.", "The formation energy is relative to hcp Zn, Co's fitted energy, black P (measured enthalpies usually start from red P or else from white P, which lies higher) and O₂'s fitted energy.", "Its gap is called direct or indirect in the zone of the magnetic cell, which is twice as large as the crystal's primitive cell and folds its bands.", "In our tests on oxides, the gap in r²SCAN with a U missed measured ones by 0.5 eV on average, and was about as often too wide as too narrow.", "r²SCAN+U can choose the wrong magnetic order, or give one to a crystal that really has none."], "caution": "Some of these results are doubtful; see the notes after them.", "values": {"formation_energy_eV_per_atom": -2.198, "energy_above_hull_meV_per_atom": 12, "band_gap_eV": 3.81, "gap_is_direct": false, "least_direct_gap_eV": 3.82, "density_g_per_cm3": 4.17, "volume_Å3_per_atom": 10.79, "magnetic_order": "antiferromagnetic", "kind_of_order_is_decided_in_this_method": true, "net_moment_μB_per_formula_unit": 0.0, "dimensions_of_bonding": 3, "is_polar": true, "nearest_neighbours_Å": {"P–O": 1.52, "Zn–O": 2.04, "Co–O": 2.05}, "neighbours": {"Zn": "6 O (2 at 2.04, 2 at 2.07 and 2 at 2.30 Å)", "Co": "6 O (2 at 2.05, 2 at 2.07 and 2 at 2.26 Å)", "P": "4 O (2 at 1.52, 1 at 1.53 and 1 at 1.57 Å)", "O1": "2 P at 1.57 Å (177° apart)", "O2 and O3": "1 P at 1.52 Å, 1 Co at 2.05 to 2.07 Å and 1 Zn at 2.07 to 2.30 Å", "O4": "1 P at 1.53 Å, 1 Zn at 2.04 Å and 1 Co at 2.26 Å"}, "shortest_distances_of_other_pairs_Å": {"Zn–Co": 3.16}, "lowest_mixture_of_other_formulas": [{"formula": "Co2P2O7", "space_group": "P2_1/c", "share_of_atoms": 0.5, "formation_energy_eV_per_atom": -2.133, "structure_is_from": "the Materials Project"}, {"formula": "Zn2P2O7", "space_group": "Pbcm", "share_of_atoms": 0.5, "formation_energy_eV_per_atom": -2.282, "structure_is_from": "the Materials Project"}], "energy_above_that_mixture_meV_per_atom": 10}, "measured": ["Measured on ZnCoP2O7 (P21/c): volume 10.92 Å³/atom (294 K, diffraction)."], "structure": {"cell": {"a": 6.539, "b": 8.3, "c": 4.505, "beta": 103.86}, "sites": [["Zn", "2a", 0, 0, 0], ["Co", "2a", 0, 0.3804, 0], ["P", "4c", 0.2172, 0.6921, 0.4073], ["O", "2b", 0, 0.6978, 0.5], ["O", "4c", 0.1203, 0.1905, 0.2869], ["O", "4c", 0.2237, 0.539, 0.2247], ["O", "4c", 0.2266, 0.8438, 0.2194]], "relaxed_in": "r²SCAN+U (U = 2.3 eV on Co)", "before_relaxation": {"source": "a calculated one from the Open Quantum Materials Database", "space_group": "C2", "cell": {"a": 6.533, "b": 8.272, "c": 4.485, "beta": 104.08}, "sites": [["Zn", "2a", 0, 0, 0], ["Co", "2a", 0, 0.3818, 0], ["P", "4c", 0.218, 0.6916, 0.4068], ["O", "2b", 0, 0.692, 0.5], ["O", "4c", 0.1183, 0.192, 0.2848], ["O", "4c", 0.2259, 0.5379, 0.2222], ["O", "4c", 0.2271, 0.8455, 0.2202]]}}, "notes_on_the_results": {"notes": ["Through its 6 O, Zn shares edges with 3 Co, and corners with 6 P. Through its 6 O, Co shares edges with 3 Zn, and corners with 6 P. Through its 4 O, P shares corners with 3 Zn, 3 Co and 1 P (P–O–P 177°).", "The crystal lies 12 meV per atom above another structure of this formula, one from the Materials Project in space group P2_1/c. That structure has a formation energy of −2.210 eV per atom and 11.0 Å³ per atom, and is listed with 44 atoms in its primitive cell. On its own mesh of k-points, that structure's gap is 3.8 eV in r²SCAN+U (a full calculation may find another magnetic order, and a gap that differs by about 1 eV). The Materials Project or the COD lists a sample in that space group.", "The Zn₂P₂O₇ in the mixture lies 3 meV per atom below a measured form, which is in space group C2/c (COD 2310787).", "Occupations of the d shells' natural orbitals, out of 1 for each spin, with U = 2.3 eV on Co: Co, majority 1.00 × 3, 0.99 × 2 and minority 1.00, 0.99, 0.11, 0.08, 0.03.", "The electrons with a U may settle in several states, and this is the lowest that a search found in this cell."]}, "run_times": {"relaxation_and_ground_state": ["The learned potential PET-OMat, first guess at the structure, which DFT may not use (11 atoms): 11 s on 4 vCPUs (AMD EPYC).", "r²SCAN+U single point, 24 runs: from 8 s (11 atoms, 80 k-points, light settings) to 56 s (11 atoms, 96 k-points, spin-polarised) on 4 vCPUs (AMD EPYC), summing to 9.4 min.", "r²SCAN+U single point, 15 runs (spin-polarised): from 10 s (22 atoms, 48 k-points, light settings) to 34 s (11 atoms, 336 k-points) on 16 vCPUs (AMD EPYC), summing to 4.7 min.", "r²SCAN+U search for the lowest filling of the orbitals, 5 runs (spin-polarised, light settings): from 16 s (22 atoms, 12 k-points) to 79 s (11 atoms, 24 k-points) on 4 vCPUs (AMD EPYC), summing to 3.9 min.", "r²SCAN+U relaxation, 3 runs (11 atoms, spin-polarised): from 8 s (96 k-points, 4 steps) to 32 s (80 k-points, 10 steps) on 16 vCPUs (AMD EPYC), summing to 51 s.", "r²SCAN+U relaxation (11 atoms, 48 k-points, spin-polarised, 6 steps): 23 s on 4 vCPUs (AMD EPYC).", "r²SCAN+U single point with band energies, 2 runs (22 atoms, 180 k-points, spin-polarised): 40 s (bands at 49 k-points) and 48 s (bands at 91 k-points) on 16 vCPUs (AMD EPYC).", "Together these used 2.8 vCPU-hours."]}}